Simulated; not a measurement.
{"formula": "Ti3CrRh2", "space_group": "P4/mmm", "property": "electric field gradients and quadrupole couplings", "method": {"name": "r²SCAN", "program": "dft", "known_error": "In our tests on 74 crystals, none a known magnet or with a U, 83 quadrupole couplings lay typically 10% from the measured ones, but small ones can be far off, and in four salts with nearly degenerate d orbitals Fe's Mössbauer splittings were mostly 1.6 to 3 times too large."}, "notes": ["The gradients are for atoms at rest. Vzz is the tensor's principal value of largest size. A coupling is the size of eQVzz/h, for the isotope's tabulated quadrupole moment Q (Stone, IAEA, INDC(NDS)-0833, 2021). A site's number counts its element's sites in the structure's order.", "The gradients are those of the magnetic state, whose order, uneven filling of the orbitals or slight distortion can give a site a gradient or an asymmetry that the structure's symmetry forbids. Where it makes a site's atoms differ, the largest is given. An NQR line leaves out the hyperfine field of that order, which would split it.", "The remaining notes are on the crystal's structure and ground state.", "r²SCAN puts the magnetic metals Cr, Fe and Co too low in energy beside many of their compounds, so one that has been made can seem unstable, most of all where that element is among its competing phases.", "r²SCAN can give a metal moments that are too large, or that the real one lacks, and can choose the wrong order."], "caution": "Some of these results are doubtful; see the notes after them.", "values": {"sites": {"Ti1": {"Vzz_1e21_V_per_m2": 0.94, "asymmetry": 0.0, "Vzz_axis": "along c", "isotope": "49Ti", "quadrupole_coupling_size_MHz": 5.59, "highest_NQR_line_MHz": 1.2}, "Ti2": {"Vzz_1e21_V_per_m2": -0.21, "asymmetry": 0.0, "Vzz_axis": "along c (towards a neighbouring Ti)", "isotope": "49Ti", "quadrupole_coupling_size_MHz": 1.23, "highest_NQR_line_MHz": 0.263}, "Cr": {"Vzz_1e21_V_per_m2": 4.22, "asymmetry": 0.0, "isotope": "53Cr", "quadrupole_coupling_size_MHz": 15.3, "highest_NQR_line_MHz": 7.65}, "Rh": {"Vzz_1e21_V_per_m2": -4.36, "asymmetry": 0.0}}}, "structure": {"cell": {"a": 3.068, "c": 9.204}, "sites": [["Ti", "1a", 0, 0, 0], ["Ti", "2g", 0, 0, 0.3417], ["Cr", "1d", 0.5, 0.5, 0.5], ["Rh", "2h", 0.5, 0.5, 0.1634]], "relaxed_in": "r²SCAN", "starting_structure": "a guess, made by putting other elements into a known structure and scaling its cell"}, "ground_state": {"method": "r²SCAN", "program": "dft", "energy_above_hull_meV_per_atom": 26, "magnetic_order": "ferromagnetic", "kind_of_order_is_decided_in_this_method": false}, "notes_on_the_results": {"notes": ["At Cr and Rh, a coarser mesh of k-points may change the gradient by up to a quarter, or by 0.04 × 10²¹ V/m² where it is small.", "The remaining notes are on the crystal's structure and ground state.", "Another structure of this formula, one built by analogy with a form of Ti₃CrCo₂, in space group Cmmm, lies 16 meV per atom below the crystal.", "The magnetic order is undecided, since the lowest states are too close to rank with confidence."]}, "run_times": {"this_property": ["r²SCAN single point with electric field gradients, 2 runs (6 atoms, spin-polarised): 24 s (4,332 k-points) and 52 s (2,250 k-points) on 16 vCPUs."]}}